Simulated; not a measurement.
{"formula": "NaWO2(PO4)", "space_group": "P2_1/c", "property": "spin–orbit splittings at the band edges", "method": {"name": "r²SCAN with spin–orbit coupling", "program": "dft", "known_error": "In our tests on 11 semiconductors with no atom heavier than tellurium, r²SCAN's split-off energies were typically 5% under the measured ones (in Carrier and Wei, arXiv:cond-mat/0403409), while its gaps are usually too narrow, and its spin splittings have had only one test against measurement (Sakano et al., arXiv:1205.3005)."}, "notes": ["The bands, and so the gap, were made self-consistent with spin–orbit coupling, with no atom moved.", "The crystal has an inversion, which with time reversal keeps every level twofold, so no band's spins are split.", "Coordinates of k are in the reciprocal axes of the conventional cell.", "The remaining notes are on the crystal's structure and ground state.", "In a wide-gap oxide of Ti, V, Nb, Ta, Mo or W, the gap in r²SCAN is typically 0 to 15% below the measured edge of absorption, by our tests."], "values": {"r²SCAN_gap_without_the_coupling_eV": 3.91, "r²SCAN_gap_with_the_coupling_eV": 3.86, "valence_top_at": "Γ", "conduction_bottom_at": "zone-boundary point k = (0.5, 0, 0)", "valence_spin_splitting_meV": 0, "valence_spin_splitting_coefficient_α_eV_Å": 0, "conduction_spin_splitting_meV": 0, "conduction_spin_splitting_coefficient_α_eV_Å": 0}, "structure": {"cell": {"a": 6.352, "b": 11.953, "c": 13.501, "beta": 116.64}, "sites": [["Na", "4e", 0.0759, 0.2075, 0.1197], ["Na", "4e", 0.3858, 0.6808, 0.8512], ["W", "4e", 0.142, 0.1027, 0.8869], ["W", "4e", 0.384, 0.605, 0.1314], ["P", "4e", 0.1849, 0.1133, 0.4359], ["P", "4e", 0.3656, 0.5415, 0.6227], ["O", "4e", 0.0208, 0.1672, 0.757], ["O", "4e", 0.0746, 0.5772, 0.1267], ["O", "4e", 0.0974, 0.5381, 0.3577], ["O", "4e", 0.147, 0.6174, 0.5904], ["O", "4e", 0.2078, 0.2369, 0.4687], ["O", "4e", 0.2768, 0.6784, 0.0073], ["O", "4e", 0.295, 0.0699, 0.0619], ["O", "4e", 0.294, 0.0891, 0.3565], ["O", "4e", 0.3172, 0.0487, 0.543], ["O", "4e", 0.4698, 0.1073, 0.9132], ["O", "4e", 0.4709, 0.7074, 0.2332], ["O", "4e", 0.4866, 0.5245, 0.7476]], "relaxed_in": "r²SCAN", "starting_structure": "a calculated one from the Materials Project"}, "ground_state": {"method": "r²SCAN", "program": "dft", "energy_above_hull_meV_per_atom": 0, "magnetic_order": "none"}, "notes_on_the_results": {"notes": ["Without the coupling, neither edge is a threefold level that lies clear of the other bands, so no split-off energy is given."]}, "run_times": {"this_property": ["r²SCAN+SOC single point with band energies (72 atoms, 12 k-points, with a search for the band edges over many further k-points): 87 s on 16 vCPUs (Intel Xeon)."]}}